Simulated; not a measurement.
{"formula": "Ga2Se5", "space_group": "C2/m", "property": "relaxed structure and formation energy", "method": {"name": "r²SCAN+rVV10", "program": "dft", "known_error": "On layered crystals in our tests, it missed measured formation enthalpies by 0.08 eV per atom and volumes by 1.9% on average. Its competing phases and elements may have used any of our builds. Put on one zero, their energies agreed within 0.13 meV per atom in nine of ten, but about one magnetic run in fifty ended in another state."}, "notes": ["A learned potential took the relaxation's first steps, and DFT finished it. No distortion of lower symmetry was looked for, except any that an order of spins or orbitals brings, so the crystal may be unstable against one.", "The hull is built from a list of measured and predicted phases of these elements, in the same method. Most of those were relaxed by a learned potential and then loosely by DFT, which in a few left the potential's cell as it was.", "A label such as Se1 counts that element's sites, in the structure's order.", "The formation energy is relative to α-Ga and trigonal Se.", "The gap in r²SCAN+rVV10 is typically 20 to 30% too narrow, by our tests."], "values": {"formation_energy_eV_per_atom": -0.463, "energy_above_hull_meV_per_atom": 33, "cohesive_energy_eV_per_atom": 3.26, "band_gap_eV": 1.4, "gap_is_direct": false, "least_direct_gap_eV": 1.75, "density_g_per_cm3": 5.1, "volume_Å3_per_atom": 24.87, "magnetic_order": "none", "dimensions_of_bonding": 2, "is_polar": false, "nearest_neighbours_Å": {"Ga–Se": 2.34, "Se–Se": 2.67}, "neighbours": {"Ga": "4 Se (1 at 2.34, 2 at 2.45 and 1 at 2.49 Å) [GaSe₄ tetrahedron, angles 99 to 119°]", "Se1": "4 Se at 2.67 Å", "Se2": "3 Ga (2 at 2.45 and 1 at 2.49 Å)", "Se3": "1 Ga at 2.34 Å and 2 Se at 2.67 Å"}, "shortest_distances_of_other_pairs_Å": {"Ga–Ga": 3.22}, "lowest_mixture_of_other_formulas": [{"formula": "Ga2Se3", "space_group": "Cc", "share_of_atoms": 0.714, "formation_energy_eV_per_atom": -0.694, "structure_is_from": "the Materials Project"}, {"formula": "Se", "share_of_atoms": 0.286}], "energy_above_that_mixture_meV_per_atom": 33}, "structure": {"cell": {"a": 12.459, "b": 3.781, "c": 9.109, "beta": 125.78}, "sites": [["Ga", "4i", 0.3789, 0, 0.6026], ["Se", "2a", 0, 0, 0], ["Se", "4i", 0.1797, 0, 0.6031], ["Se", "4i", 0.4145, 0, 0.115]], "relaxed_in": "r²SCAN+rVV10", "before_relaxation": {"source": "a calculated one from the Open Quantum Materials Database", "space_group": "C2/m", "cell": {"a": 13.366, "b": 3.824, "c": 9.543, "beta": 126.42}, "sites": [["Ga", "4i", 0.372, 0, 0.6005], ["Se", "2a", 0, 0, 0], ["Se", "4i", 0.1831, 0, 0.5996], ["Se", "4i", 0.4307, 0, 0.1233]]}}, "notes_on_the_results": {"notes": ["Through its 4 Se, Ga shares edges with 2 Ga, and corners with 2 Ga (Ga–Se–Ga 101°).", "The strongest bonds, judged by their lengths, form layers, and the shortest contact between those is Se–Se at 3.71 Å.", "An estimate puts this formula's other structure higher. It rests on a stored DFT result in the DFT code's r²SCAN+D4, shifted by a fit to the scale of the DFT code's r²SCAN+rVV10. Only the shift depends on a structure that a learned potential relaxed.", "No moments survive from a start with parallel spins.", "The band gap is indirect, from the zone-boundary point k = (0, 0, 0.5) to a point near k = (0.47, 0, −0.33). The least direct gap lies at a point near k = (0.39, 0, −0.45). Here k is in the reciprocal axes of the conventional cell."]}, "run_times": {"relaxation_and_ground_state": ["The learned potential PET-MAD, first guess at the structure, which DFT may not use (7 atoms): 11 s on 4 vCPUs (Intel Xeon).", "r²SCAN+rVV10 single point (7 atoms, 60 k-points, spin-polarised): 11 s on 4 vCPUs (Intel Xeon 6975P-C).", "r²SCAN+rVV10 relaxation, 2 runs (7 atoms): 16 s (60 k-points, 8 steps) and 23 s (225 k-points, 5 steps) on 4 vCPUs (Intel Xeon).", "r²SCAN+rVV10 single point with band energies, 3 runs (7 atoms, 60 k-points): from 6 s (bands at 35 k-points) to 14 s (bands at 116 k-points) on 4 vCPUs, summing to 27 s.", "Together these used 5.9 vCPU-minutes."]}}